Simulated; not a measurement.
{"formula": "BaAgAsSe3", "space_group": "C2/m", "property": "orbital make-up of the electronic states", "method": {"name": "r²SCAN+rVV10, with Löwdin's projections of the states", "program": "our DFT code", "known_error": "In our tests on 61 crystals, our DFT code and VASP agreed within 0.05 eV on a centre and 1 point on a share nine times in ten, but another choice of orbitals often changes a share by 10 to 60% of itself, and typically moves a centre by 0.1 eV, or by 0.3 for an early metal's d and 0.7 for a metal's p."}, "notes": ["Our DFT code projects the states on free atoms' orbitals, made orthogonal by Löwdin's method, and our own script averages over energy, so counts and shares are approximate.", "A shell's centre is the mean energy of the middle 80% of its filled states, over all its element's atoms, and its marks are the means around their 10% and 90% points. Its count includes its share of the bonds, so a formally empty shell has one too.", "Energies are from the valence-band top, and states are counted down to −12 eV, or −17 for Ba 5p, As 4s, As 4p and Se 4p. A shell may have gaps between its marks, so its centre is a mean and needn't be a level. Weight in a distant band can pull a mark far out, and the centre too.", "The shares of the highest filled and the lowest empty state are means over any states that are degenerate with them. Those within 0.3 eV can differ, since a flatter band nearby can outweigh that state.", "The rest of the states lies in shells that aren't named, such as most elements' outer s, or in no orbital, as between the atoms. Most metals' empty p shells aren't projected on, so their neighbours' counts and shares take in part of that weight.", "The empty d shell of Ba is projected on for the shares, and not for the counts.", "The d shell of Ba is wide enough to take in part of the neighbours' states, so its weight in the filled states can be too high.", "These states are calculated without spin–orbit coupling, which would split Ba 5p and Se 4p.", "The remaining notes are on the crystal's structure and ground state.", "r²SCAN+rVV10 puts Cu's and Ag's filled d levels too high, so such a compound's gap is typically 0.6 to 1.1 eV too narrow, and can close."], "values": {"filled_shells": {"Ag 4d": {"electrons_per_atom": 9.8, "centre_eV": -3.57, "lower_mark_eV": -4.5, "upper_mark_eV": -1.9}, "Ba 5p": {"electrons_per_atom": 6.0, "centre_eV": -13.25, "lower_mark_eV": -13.8, "upper_mark_eV": -12.5}, "As 4s": {"electrons_per_atom": 1.8, "centre_eV": -11.0, "lower_mark_eV": -14.8, "upper_mark_eV": -4.0}, "As 4p": {"electrons_per_atom": 3.0, "centre_eV": null, "lower_mark_eV": null, "upper_mark_eV": -1.5}, "Se 4p": {"electrons_per_atom": 4.8, "centre_eV": -2.58, "lower_mark_eV": -5.3, "upper_mark_eV": -0.7}}, "shares_within_0.3_eV_of_the_valence_band_top_percent": {"Se 4p": 74, "Ag 4d": 14, "As 4p": 4, "Ba 5d": 2, "As 4s": 1, "the rest": 4}, "shares_within_0.3_eV_of_the_conduction_band_bottom_percent": {"Se 4p": 30, "As 4p": 26, "Ba 5d": 22, "As 4s": 10, "Ag 4d": 2, "the rest": 10}, "shares_of_the_highest_filled_state_percent": {"Se 4p": 87, "Ag 4d": 11, "the rest": 2}, "shares_of_the_lowest_empty_state_percent": {"Se 4p": 33, "Ba 5d": 23, "As 4p": 20, "As 4s": 11, "Ag 4d": 4, "the rest": 8}}, "structure": {"cell": {"a": 10.785, "b": 7.603, "c": 8.887, "beta": 113.32}, "sites": [["Ag", "4g", 0, 0.1934, 0], ["Ba", "4i", 0.2078, 0, 0.6751], ["As", "4i", 0.4098, 0, 0.32], ["Se", "4i", 0.239, 0, 0.0578], ["Se", "8j", 0.0462, 0.2474, 0.3066]], "relaxed_in": "r²SCAN+rVV10", "starting_structure": "a calculated one from the Alexandria database"}, "ground_state": {"method": "r²SCAN+rVV10", "program": "our DFT code", "energy_above_hull_meV_per_atom": 78, "magnetic_order": "none"}, "notes_on_the_results": {"notes": ["Part of As 4p lies far down, among the s bands, which pull its lower mark down to −11.3 eV, and can pull its centre too, which comes out at −4.44 eV, so neither is given as a value.", "The highest energy at which Ba 5p holds most of the states is −13.09 eV, with no empty range between that and the next filled states."]}, "run_times": {"this_property": ["Our DFT code, r²SCAN+rVV10 single point with density of states, 2 runs (12 atoms, 100 k-points, 567-point k-mesh for the density of states): 38 to 41 s each on 16 vCPUs (AMD EPYC).", "Of these, the runs added for the analysis of the shells (methods run: r²SCAN+rVV10) used 10 vCPU-minutes.", "Of these, the runs added for the analysis of the band edges (methods run: r²SCAN+rVV10) used 11 vCPU-minutes.", "A calculation may also rest on runs that weren't added for it."]}}